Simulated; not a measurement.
{"material": "amorphous Zr₀.₆Sn₀.₄O₂ on 3C-SiC", "family": "amorphous insulators on silicon, germanium and other cubic channels", "design": {"channel": "3C-SiC", "host": "Zr", "guest": "Sn", "share": 0.4, "nitrogen": 0}, "what": "one cell of amorphous Zr₀.₆Sn₀.₄O₂", "formula": "Sn14Zr21O70", "method": "Quenched from the melt with the learned potential PET-MAD, which also gave the vibrations, and relaxed with its cell in r²SCAN (our DFT code). The gap with vibrations is from one snapshot, so its difference from the gap at rest is noisy. A gap is at Γ. It passes over one filled level for every 20 anions, and up to as many empty ones that are spread over fewer than ten atoms. The optical permittivity is from r²SCAN in VASP.", "check_against_measurements": {"summary": "This method failed its check, against internal photoemission from one group on 12 channels and photoemission from seven groups on silicon. Between channels, a change in the insulator's conduction edge over the channel's valence edge was 0.68 eV off (root mean square), where 0.5 was allowed and predicting no change gives 0.70. A change of insulator was 0.69 eV off for electrons, against 0.64, and 0.87 for holes, against 0.92. Without silica, both were about twice as far off as predicting no change. Against internal photoemission, the conduction edges of insulators other than silica lay 0.5 eV too low on silicon, on average, and 0.5 eV too high on germanium. Barriers for holes were 0.7 eV too high on average, and Al₂O₃'s and HfO₂'s on silicon 0.9 to 2.3 eV too high. Nine of the alloy channels weren't compared, SiGe among them. The channel's gap, which the barrier for electrons subtracts, is unchecked, as are the density, the permittivity and the bonds.", "properties": {}}, "caveats": ["By our own rule, a cell is partly crystallised if its cations' strongest Bragg peak is over half a perfect crystal's. Glassy ones have 0.15 to 0.4 of it, and some lie between.", "The hybrid's gaps of these glasses can miss those of real films by about 2 eV either way. Silica's is 9.9 eV against a measured 8.9 (Afanas'ev and Stesmans, 2000)."], "quench_ps": 14.7, "partly_crystallised": false, "density_g_cm3": 5.719, "optical_permittivity_zz": 4.316, "gap_ev": {"r2scan": 2.913, "hse06": 3.933, "dielectric_dependent_pbe0": 4.508, "dielectric_dependent_pbe0_with_vibrations": 4.395}, "cations": {"Sn": {"anions_around": 5.429, "median_bond_angstrom": 2.062}, "Zr": {"anions_around": 6.81, "median_bond_angstrom": 2.163}}, "largest_force_left_ev_angstrom": 0.039, "structure_from_learned_potential": {"lattice_angstrom": [[11.073, 0.0, 0.0], [0.0, 11.073, 0.0], [0.0, 0.0, 11.073]], "sites_fractional": [["O", 0.6277, 0.1078, 0.0044], ["Sn", 0.6306, 0.7465, 0.0333], ["Zr", 0.5008, 0.2341, 0.0098], ["O", 0.4724, 0.8172, 0.0635], ["Sn", 0.0539, 0.4574, 0.0442], ["Sn", 0.3328, 0.2235, 0.5813], ["O", 0.4341, 0.1826, 0.1842], ["O", 0.0832, 0.0827, 0.7997], ["O", 0.894, 0.5445, 0.5594], ["O", 0.6928, 0.727, 0.2098], ["O", 0.5427, 0.3429, 0.8514], ["O", 0.724, 0.9042, 0.0412], ["O", 0.0659, 0.1341, 0.4464], ["Zr", 0.9455, 0.4701, 0.7352], ["O", 0.6834, 0.3117, 0.598], ["Zr", 0.2339, 0.5047, 0.5536], ["Sn", 0.724, 0.9844, 0.8811], ["Zr", 0.0681, 0.8726, 0.103], ["Sn", 0.013, 0.1729, 0.2851], ["Sn", 0.5426, 0.5616, 0.3696], ["O", 0.0146, 0.7413, 0.7104], ["O", 0.3683, 0.9403, 0.5264], ["O", 0.9921, 0.5463, 0.9053], ["O", 0.2938, 0.5995, 0.8915], ["O", 0.1974, 0.8859, 0.7673], ["Sn", 0.6671, 0.4753, 0.9249], ["Zr", 0.2005, 0.6307, 0.2978], ["O", 0.8879, 0.9019, 0.8264], ["O", 0.5932, 0.9607, 0.2456], ["Zr", 0.2742, 0.0704, 0.1434], ["O", 0.1198, 0.5233, 0.7035], ["O", 0.3881, 0.384, 0.0794], ["O", 0.666, 0.3573, 0.0657], ["O", 0.0588, 0.8796, 0.5179], ["O", 0.937, 0.0054, 0.0723], ["Zr", 0.7507, 0.0449, 0.1598], ["O", 0.2856, 0.6733, 0.6488], ["Zr", 0.1961, 0.9815, 0.4334], ["Zr", 0.3867, 0.7615, 0.5298], ["O", 0.5285, 0.7496, 0.3749], ["O", 0.2014, 0.072, 0.5943], ["O", 0.9207, 0.0887, 0.6457], ["O", 0.4904, 0.4036, 0.3167], ["Zr", 0.0714, 0.2073, 0.6429], ["Zr", 0.5196, 0.1069, 0.3535], ["O", 0.4977, 0.1546, 0.5562], ["O", 0.3792, 0.59, 0.4576], ["O", 0.3786, 0.6378, 0.2121], ["O", 0.7243, 0.4924, 0.3153], ["Zr", 0.9044, 0.7254, 0.8946], ["O", 0.9139, 0.3246, 0.5981], ["O", 0.6318, 0.5393, 0.5356], ["O", 0.8303, 0.1369, 0.8901], ["O", 0.8847, 0.3142, 0.3561], ["O", 0.272, 0.7938, 0.371], ["Zr", 0.9608, 0.7159, 0.5185], ["O", 0.3482, 0.2077, 0.3985], ["Sn", 0.268, 0.0489, 0.8331], ["Zr", 0.862, 0.6519, 0.1994], ["O", 0.9865, 0.2883, 0.7945], ["O", 0.8274, 0.9636, 0.2997], ["O", 0.8602, 0.7207, 0.3674], ["Zr", 0.5304, 0.9912, 0.6348], ["O", 0.0828, 0.2907, 0.0153], ["O", 0.2558, 0.8734, 0.1335], ["O", 0.1121, 0.6235, 0.464], ["O", 0.913, 0.4728, 0.1567], ["O", 0.3953, 0.3978, 0.6086], ["O", 0.2689, 0.2157, 0.7516], ["O", 0.7671, 0.6162, 0.0005], ["Sn", 0.1813, 0.6983, 0.7961], ["Zr", 0.0228, 0.9346, 0.7007], ["Zr", 0.33, 0.3379, 0.2606], ["O", 0.3559, 0.1252, 0.9786], ["O", 0.6691, 0.191, 0.2687], ["O", 0.6717, 0.8001, 0.847], ["O", 0.678, 0.0641, 0.7266], ["O", 0.7827, 0.7911, 0.5662], ["O", 0.5424, 0.5822, 0.0132], ["O", 0.9058, 0.7714, 0.0742], ["O", 0.1938, 0.5271, 0.1264], ["O", 0.2253, 0.4538, 0.3561], ["O", 0.0849, 0.7652, 0.9426], ["Zr", 0.7076, 0.853, 0.3723], ["Sn", 0.5562, 0.4152, 0.6763], ["Sn", 0.4114, 0.8285, 0.2307], ["Zr", 0.0001, 0.1437, 0.9598], ["O", 0.0557, 0.7107, 0.2246], ["O", 0.6219, 0.9868, 0.466], ["O", 0.7803, 0.3891, 0.81], ["O", 0.886, 0.2023, 0.1514], ["O", 0.5879, 0.5645, 0.7717], ["O", 0.1782, 0.33, 0.5572], ["Sn", 0.7718, 0.3413, 0.2102], ["Sn", 0.6799, 0.6994, 0.6854], ["O", 0.1519, 0.0283, 0.0029], ["O", 0.8231, 0.618, 0.7651], ["Sn", 0.3656, 0.5603, 0.0445], ["O", 0.43, 0.0009, 0.7769], ["Zr", 0.7952, 0.415, 0.4851], ["Zr", 0.8058, 0.2158, 0.7224], ["O", 0.5378, 0.7962, 0.6274], ["O", 0.1077, 0.0047, 0.2556], ["O", 0.1804, 0.2206, 0.2138], ["O", 0.3643, 0.9965, 0.2984]]}, "structure_after_r2scan": {"lattice_angstrom": [[10.974, 0.124, 0.115], [0.124, 11.085, 0.032], [0.115, 0.032, 11.214]], "sites_fractional": [["O", 0.6276, 0.1081, 0.0039], ["Sn", 0.6308, 0.7496, 0.0345], ["Zr", 0.499, 0.235, 0.0095], ["O", 0.4728, 0.8256, 0.0676], ["Sn", 0.0555, 0.456, 0.0419], ["Sn", 0.3451, 0.2364, 0.5751], ["O", 0.4329, 0.1813, 0.1808], ["O", 0.0843, 0.0817, 0.8048], ["O", 0.8934, 0.5411, 0.5621], ["O", 0.693, 0.7253, 0.2078], ["O", 0.5421, 0.3483, 0.8547], ["O", 0.7256, 0.9039, 0.0395], ["O", 0.0737, 0.1417, 0.4452], ["Zr", 0.9467, 0.469, 0.7355], ["O", 0.6843, 0.3108, 0.6025], ["Zr", 0.2326, 0.5085, 0.553], ["Sn", 0.7251, 0.987, 0.8817], ["Zr", 0.0661, 0.8715, 0.1023], ["Sn", 0.0158, 0.1812, 0.2873], ["Sn", 0.544, 0.557, 0.374], ["O", 0.0223, 0.7445, 0.7103], ["O", 0.3642, 0.944, 0.5254], ["O", 0.9915, 0.5425, 0.9042], ["O", 0.2952, 0.5925, 0.8904], ["O", 0.2042, 0.8814, 0.7751], ["Sn", 0.6665, 0.4783, 0.9281], ["Zr", 0.1969, 0.6319, 0.3], ["O", 0.8883, 0.9013, 0.8254], ["O", 0.5974, 0.9597, 0.2449], ["Zr", 0.2721, 0.0717, 0.1425], ["O", 0.1219, 0.5236, 0.7042], ["O", 0.3882, 0.3866, 0.0817], ["O", 0.6682, 0.3586, 0.0662], ["O", 0.0481, 0.8743, 0.5104], ["O", 0.9349, 0.004, 0.0673], ["Zr", 0.7557, 0.041, 0.1589], ["O", 0.2881, 0.6731, 0.6464], ["Zr", 0.1865, 0.9777, 0.4347], ["Zr", 0.3879, 0.7653, 0.5276], ["O", 0.5273, 0.7465, 0.374], ["O", 0.1689, 0.0406, 0.6027], ["O", 0.9225, 0.0893, 0.648], ["O", 0.4907, 0.4035, 0.3163], ["Zr", 0.0763, 0.203, 0.6419], ["Zr", 0.52, 0.1014, 0.3502], ["O", 0.5045, 0.1537, 0.5514], ["O", 0.3775, 0.5913, 0.4557], ["O", 0.3722, 0.641, 0.2092], ["O", 0.723, 0.4883, 0.3175], ["Zr", 0.9089, 0.7273, 0.8949], ["O", 0.9168, 0.3227, 0.5989], ["O", 0.6304, 0.5326, 0.5352], ["O", 0.8301, 0.1391, 0.8889], ["O", 0.8854, 0.3127, 0.3548], ["O", 0.2688, 0.7946, 0.3728], ["Zr", 0.9529, 0.7158, 0.523], ["O", 0.3514, 0.2079, 0.3974], ["Sn", 0.2687, 0.0439, 0.8361], ["Zr", 0.8637, 0.6507, 0.2012], ["O", 0.9875, 0.2869, 0.7926], ["O", 0.8302, 0.9547, 0.2947], ["O", 0.8543, 0.7105, 0.3712], ["Zr", 0.5351, 0.9926, 0.635], ["O", 0.0865, 0.2901, 0.0101], ["O", 0.2516, 0.8739, 0.1369], ["O", 0.11, 0.624, 0.4659], ["O", 0.9129, 0.4717, 0.1559], ["O", 0.4004, 0.4037, 0.6151], ["O", 0.2664, 0.1992, 0.7316], ["O", 0.766, 0.6188, 0.9957], ["Sn", 0.1865, 0.697, 0.7962], ["Zr", 0.0327, 0.9351, 0.696], ["Zr", 0.3323, 0.3384, 0.2596], ["O", 0.3534, 0.1306, 0.9748], ["O", 0.6698, 0.188, 0.2675], ["O", 0.6623, 0.8085, 0.8486], ["O", 0.678, 0.0659, 0.7275], ["O", 0.7788, 0.793, 0.5688], ["O", 0.539, 0.5874, 0.0139], ["O", 0.9078, 0.7666, 0.0745], ["O", 0.1886, 0.5306, 0.1259], ["O", 0.2257, 0.4551, 0.3545], ["O", 0.0886, 0.7609, 0.9446], ["Zr", 0.7067, 0.8488, 0.3683], ["Sn", 0.5615, 0.4215, 0.6828], ["Sn", 0.4057, 0.8262, 0.2313], ["Zr", 0.9993, 0.1456, 0.9588], ["O", 0.0528, 0.7162, 0.2301], ["O", 0.6203, 0.9812, 0.4634], ["O", 0.7786, 0.395, 0.8079], ["O", 0.889, 0.2017, 0.1528], ["O", 0.589, 0.5705, 0.7743], ["O", 0.1833, 0.331, 0.5575], ["Sn", 0.7691, 0.3393, 0.2113], ["Sn", 0.6794, 0.7083, 0.6951], ["O", 0.154, 0.0283, 0.0047], ["O", 0.8282, 0.6267, 0.7634], ["Sn", 0.3618, 0.5617, 0.0453], ["O", 0.4334, 0.0003, 0.7774], ["Zr", 0.7975, 0.414, 0.4884], ["Zr", 0.8076, 0.2157, 0.7222], ["O", 0.5352, 0.7974, 0.6276], ["O", 0.1033, 0.0117, 0.2543], ["O", 0.1815, 0.2266, 0.2129], ["O", 0.3632, 0.9961, 0.2949]]}, "run_times": ["r²SCAN and HSE06 on the channel's crystal in our DFT code (8 atoms): 9 s on 16 vCPUs (AMD EPYC).", "melt, quench and vibrations of the glass with PET-MAD, 6 runs (105 atoms): 2,635 to 2,782 s each on 4 vCPUs (AMD EPYC).", "r²SCAN relaxation of the glass in our DFT code, 6 runs (105 atoms): 156 to 496 s each on 16 vCPUs (AMD EPYC, Intel Xeon).", "levels of the glass in our DFT code, once with HSE06 and twice with dielectric-dependent PBE0, 6 runs (105 atoms): 268 to 823 s each on 16 vCPUs (AMD EPYC, Intel Xeon).", "melt and quench of the insulator on the channel with PET-MAD, 10 runs (231 atoms): 689 to 1,535 s each on 16 vCPUs (AMD EPYC, Intel Xeon).", "r²SCAN relaxation of the stack in our DFT code, 10 runs (231 atoms): 81 to 292 s each on 16 vCPUs (AMD EPYC, Intel Xeon)."]}